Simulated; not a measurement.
{"formula": "Sr3In2Cl8", "space_group": "C2/m", "property": "Bader charges", "method": {"name": "r²SCAN+rVV10, with Bader's analysis of the density", "program": "our DFT code", "known_error": "In our tests on over 100 crystals, our DFT code's and VASP's mean charges of an element differed by 0.01 e in the median, and by about 0.3 e at most, in perchlorates, where our DFT code's match a calculation with all the electrons."}, "notes": ["A Bader charge is not an oxidation state: in a salt it's usually smaller, and in an alloy it also counts how the atoms share the space.", "Our own script averages the atoms' charges, and gives any maximum of the density on a bond between two like atoms of a non-metal or metalloid to those atoms.", "The remaining notes are on the crystal's structure and ground state.", "The gap of a halide in r²SCAN+rVV10 is typically 25 to 35% too narrow, by our tests."], "structure": {"cell": {"a": 15.115, "b": 8.647, "c": 7.4, "beta": 110.14}, "sites": [["Sr", "2a", 0, 0, 0], ["Sr", "4h", 0, 0.2586, 0.5], ["In", "4i", 0.2791, 0, 0.847], ["Cl", "4i", 0.1042, 0, 0.4109], ["Cl", "4i", 0.3851, 0, 0.5607], ["Cl", "8j", 0.1122, 0.23, 0.901]], "relaxed_in": "r²SCAN+rVV10", "starting_structure": "a calculated one from the Alexandria database"}, "values": {"mean_charges_e": {"Sr": 1.62, "In": 0.82, "Cl": -0.81}, "mean_basin_volumes_Å3": {"Sr": 18.8, "In": 33.1, "Cl": 37.1}}, "ground_state": {"method": "r²SCAN+rVV10", "program": "our DFT code", "energy_above_hull_meV_per_atom": 112, "magnetic_order": "none"}, "notes_on_the_results": {"notes": ["The basins leave out 8% of the cell, where the density is under 0.001 electrons per bohr³."]}, "run_times": {"this_property": ["Our DFT code, r²SCAN+rVV10 single point with Bader charges (13 atoms, 100 k-points): 13 s on 16 vCPUs (Intel Xeon)."]}}